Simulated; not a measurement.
{"formula": "C14H10CdN2O5", "space_group": "P2/c", "property": "orbital make-up of the electronic states", "method": {"name": "r²SCAN+rVV10, with Löwdin's projections of the states", "program": "our DFT code", "known_error": "In our tests on 61 crystals, our DFT code and VASP agreed within 0.05 eV on a centre and 1 point on a share nine times in ten, but another choice of orbitals often changes a share by 10 to 60% of itself, and typically moves a centre by 0.1 eV, or by 0.3 for an early metal's d and 0.7 for a metal's p."}, "notes": ["Our DFT code projects the states on free atoms' orbitals, made orthogonal by Löwdin's method, and our own script averages over energy, so counts and shares are approximate.", "A shell's centre is the mean energy of the middle 80% of its filled states, over all its element's atoms, and its marks are the means around their 10% and 90% points. Its count includes its share of the bonds, so a formally empty shell has one too.", "What a shell has below the lowest energy that is counted, as in the 2s bands of N, O and F, is left out, so its count can be short.", "In our tests against measurement (in arXiv:1505.05245 and arXiv:2007.11150), r²SCAN put the d states of Zn and Cd 1.6 to 3.2 eV too high.", "Energies are from the valence-band top, and states are counted down to −12 eV, or −17 for Cd 4d. A shell may have gaps between its marks, so its centre is a mean and needn't be a level. Weight in a distant band can pull a mark far out, and the centre too.", "The shares of the highest filled and the lowest empty state are means over any states that are degenerate with them. Those within 0.3 eV can differ, since a flatter band nearby can outweigh that state.", "The rest of the states lies in shells that aren't named, such as most elements' outer s, or in no orbital, as between the atoms. Most metals' empty p shells aren't projected on, so their neighbours' counts and shares take in part of that weight.", "The remaining notes are on the crystal's structure and ground state.", "The gap in r²SCAN+rVV10 is typically 20 to 30% too narrow, by our tests."], "caution": "The crystal's structure or ground state is in some doubt; see the notes after the results.", "values": {"filled_shells": {"N 2p": {"electrons_per_atom": 3.2, "centre_eV": -4.19, "lower_mark_eV": -8.4, "upper_mark_eV": -0.1}, "H 1s": {"electrons_per_atom": 0.6, "centre_eV": -6.04, "lower_mark_eV": -9.7, "upper_mark_eV": -3.0}, "Cd 4d": {"electrons_per_atom": 10.0, "centre_eV": -6.95, "lower_mark_eV": -7.9, "upper_mark_eV": -5.1}, "C 2p": {"electrons_per_atom": 2.6, "centre_eV": -4.93, "lower_mark_eV": -9.5, "upper_mark_eV": -1.2}, "O 2p": {"electrons_per_atom": 4.8, "centre_eV": -3.95, "lower_mark_eV": -8.0, "upper_mark_eV": -1.3}}, "shares_within_0.3_eV_of_the_valence_band_top_percent": {"N 2p": 65, "C 2p": 15, "H 1s": 1, "O 2p": 1, "the rest": 19}, "shares_within_0.3_eV_of_the_conduction_band_bottom_percent": {"C 2p": 49, "N 2p": 40, "O 2p": 7, "the rest": 3}, "shares_of_the_highest_filled_state_percent": {"N 2p": 66, "C 2p": 15, "H 1s": 1, "O 2p": 1, "the rest": 18}, "shares_of_the_lowest_empty_state_percent": {"C 2p": 48, "N 2p": 41, "O 2p": 8, "the rest": 3}}, "structure": {"cell": {"a": 14.823, "b": 6.337, "c": 6.66, "beta": 91.03}, "sites": [["N", "4g", 0.4957, 0.0985, 0.0053], ["H", "4g", 0.0379, 0.1013, 0.1717], ["H", "4g", 0.1847, 0.0426, 0.9674], ["H", "4g", 0.3044, 0.3752, 0.6641], ["H", "4g", 0.3373, 0.1129, 0.4283], ["H", "4g", 0.4567, 0.4707, 0.121], ["Cd", "2e", 0, 0.6566, 0.25], ["C", "4g", 0.1459, 0.4435, 0.0917], ["C", "4g", 0.2355, 0.3435, 0.0694], ["C", "4g", 0.2445, 0.1347, 1.0035], ["C", "4g", 0.3122, 0.4638, 0.1132], ["C", "4g", 0.3293, 0.0473, 0.9815], ["C", "4g", 0.397, 0.3779, 0.0895], ["C", "4g", 0.4062, 0.1692, 0.0252], ["O", "2e", 0, 0.0066, 0.25], ["O", "4g", 0.0736, 0.3342, 0.0684], ["O", "4g", 0.1421, 0.364, 0.6378]], "relaxed_in": "r²SCAN+rVV10", "starting_structure": "a measured one from the Crystallography Open Database"}, "ground_state": {"method": "r²SCAN+rVV10", "program": "our DFT code", "energy_above_hull_meV_per_atom": 224, "magnetic_order": "none"}, "notes_on_the_results": {"notes": ["The remaining notes are on the crystal's structure and ground state.", "Its volume ends 6% smaller than in the measured structure from which it began."]}, "run_times": {"this_property": ["Our DFT code, r²SCAN+rVV10 single point with density of states (64 atoms, 48 k-points, 324-point k-mesh for the density of states): 1.9 min on 16 vCPUs (AMD EPYC)."]}}